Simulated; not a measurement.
{"formula": "SrPtSi", "space_group": "P2_13", "property": "surface energy and work function", "of": {"face": "(1 1 0)", "termination": "Sr, with SrPtSi at 1.21 Å beneath it as cut"}, "method": {"name": "r²SCAN on a slab", "program": "dft", "known_error": "In our r²SCAN tests, work functions were 0.2 eV too low on average and up to 0.7 (37 faces of 16 crystals), and five elements' mean surface energies within 21% of measurement; compounds' are untested."}, "notes": ["The surface stress is rough: in our test on one face of a metal, it went from 0.8 to 1.9 N/m with the mesh and the thickness.", "The cut isn't flat, but goes round some atoms.", "The cut breaks 13.3 Sr–Pt (3.16 to 3.31 Å), 13.3 Sr–Sr (3.99 Å), 6.7 Sr–Si (3.37 Å) and 3.3 Pt–Si (2.35 Å) bonds per nm², for the two new faces together.", "The slab is bare and stoichiometric. A learned potential (PET-OMat) chose its cut and starting positions, from which r²SCAN relaxed it. A reconstruction may have been missed, and no other thickness was tried.", "The values leave out spin–orbit coupling."], "structure": {"cell": {"a": 6.51}, "sites": [["Sr", "4a", 0.1184, 0.1184, 0.1184], ["Pt", "4a", 0.8385, 0.8385, 0.8385], ["Si", "4a", 0.409, 0.409, 0.409]], "relaxed_in": "r²SCAN", "starting_structure": "a calculated one from the Materials Project", "slab": {"atoms": 36, "thickness_A": 13.8, "surface_cell": {"a": 6.51, "b": 9.21, "gamma": 90.0}}}, "values": {"surface_energy_J_per_m2": 1.18, "work_function_eV": 2.48, "tensile_surface_stress_averaged_over_directions_N_per_m": 0.5, "outer_atoms_move_out_from_slab_middle_A": {"Sr": -0.28}}, "ground_state": {"method": "r²SCAN", "program": "dft", "energy_above_hull_meV_per_atom": 0, "magnetic_order": "none"}, "notes_on_the_results": {"notes": ["Another cut of this face gives 1.1 J/m²."]}, "run_times": {"this_property": ["The learned potential PET-OMat, first guess at the structure, which DFT may not use (12 atoms): 15 s on 4 vCPUs (AMD EPYC).", "The learned potential PET-OMat, screening and relaxations of candidate slabs, 3 runs (at most 112 atoms): from 66 s (1 face) to 5.2 min (9 faces) on 16 vCPUs (AMD EPYC), summing to 7.6 min.", "r²SCAN relaxation in a fixed cell, 6 runs (cell with vacuum): from 33 s (36 atoms, 16 k-points, 4 steps) to 3.5 min (36 atoms, 24 k-points, 5 steps) on 16 vCPUs, summing to 8.6 min.", "r²SCAN single point, 8 runs: from 36 s (12 atoms, 810 k-points) to 2.1 min (36 atoms, 54 k-points, cell with vacuum) on 16 vCPUs (AMD EPYC), summing to 8.7 min.", "r²SCAN single point (12 atoms, 648 k-points): 72 s on 4 vCPUs (AMD EPYC).", "Together these used 6.7 vCPU-hours.", "These runs were for 6 cuts of its faces together."]}}